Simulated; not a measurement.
{"formula": "Cu5SeS2", "space_group": "I4/mmm", "property": "orbital make-up of the electronic states", "method": {"name": "r²SCAN+rVV10, with Löwdin's projections of the states", "program": "our DFT code", "known_error": "In our tests on 61 crystals, our DFT code and VASP agreed within 0.05 eV on a centre and 1 point on a share nine times in ten, but another choice of orbitals often changes a share by 10 to 60% of itself, and typically moves a centre by 0.1 eV, or by 0.3 for an early metal's d and 0.7 for a metal's p."}, "notes": ["Our DFT code projects the states on free atoms' orbitals, made orthogonal by Löwdin's method, and our own script averages over energy, so counts and shares are approximate.", "A shell's centre is the mean energy of the middle 80% of its filled states, over all its element's atoms, and its marks are the means around their 10% and 90% points. Its count includes its share of the bonds, so a formally empty shell has one too.", "Energies are from the Fermi level, and states are counted down to −12 eV, or −17 for Se 4p and S 3p. A shell may have gaps between its marks, so its centre is a mean and needn't be a level. Weight in a distant band can pull a mark far out, and the centre too.", "Densities of states are of both spins, and are converged to about 5%, except beside narrow peaks and in dips. Those at the Fermi level are averaged over about 0.1 eV, so beside a steep edge they take in its tail.", "The rest of the states lies in shells that aren't named, such as most elements' outer s, or in no orbital, as between the atoms. Most metals' empty p shells aren't projected on, so their neighbours' counts and shares take in part of that weight.", "These states are calculated without spin–orbit coupling, which would split Se 4p."], "values": {"filled_shells": {"Cu 3d": {"electrons_per_atom": 9.7, "centre_eV": -2.68, "lower_mark_eV": -4.4, "upper_mark_eV": -1.4}, "Se 4p": {"electrons_per_atom": 4.8, "centre_eV": -4.8, "lower_mark_eV": -7.1, "upper_mark_eV": -0.7}, "S 3p": {"electrons_per_atom": 4.7, "centre_eV": -3.58, "lower_mark_eV": -5.8, "upper_mark_eV": -0.5}}, "states_at_the_fermi_level_per_eV_per_atom": 0.48, "mean_states_per_eV_per_atom_in_ranges_from_the_fermi_level": {"−1.5 to 0 eV": 0.73, "−0.3 to 0 eV": 0.52, "0 to 0.3 eV": 0.4, "0 to 1.5 eV": 0.11}, "shares_at_the_fermi_level_percent": {"S 3p": 42, "Cu 3d": 41, "Se 4p": 11, "the rest": 5}, "states_at_the_fermi_level_per_eV_per_atom_of_its_element": {"Cu 3d": 0.32, "Se 4p": 0.41, "S 3p": 0.81}}, "structure": {"cell": {"a": 3.752, "c": 17.581}, "sites": [["Cu", "2a", 0, 0, 0], ["Cu", "8g", 0, 0.5, 0.1125], ["Se", "2b", 0, 0, 0.5], ["S", "4e", 0, 0, 0.1824]], "relaxed_in": "r²SCAN+rVV10", "starting_structure": "a calculated one from the Alexandria database"}, "ground_state": {"method": "r²SCAN+rVV10", "program": "our DFT code", "energy_above_hull_meV_per_atom": 139, "magnetic_order": "none"}, "notes_on_the_results": {"notes": ["Within 1.5 eV of the Fermi level the density of states, per eV and atom and averaged over about 0.1 eV, is highest (1.09) at −0.55 eV. It stays above half of that from −1.58 to −0.23 eV, which reaches beyond those 1.5 eV. Within 1.5 eV of the Fermi level it is lowest (0.019) at +0.50 eV."]}, "run_times": {"this_property": ["Our DFT code, r²SCAN+rVV10 single point with density of states (8 atoms, 10×10×10 k-mesh, 18×18×18 k-mesh for the density of states): 44 s on 16 vCPUs (Intel Xeon)."]}}